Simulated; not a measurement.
{"formula": "V4SiTe8", "space_group": "F-43m", "property": "electric field gradients and quadrupole couplings", "method": {"name": "r²SCAN+rVV10", "program": "dft", "known_error": "In our tests on 74 crystals, none a known magnet or with a U, 83 quadrupole couplings lay typically 10% from the measured ones, but small ones can be far off, and in four salts with nearly degenerate d orbitals Fe's Mössbauer splittings were mostly 1.6 to 3 times too large."}, "notes": ["The gradients are for atoms at rest. Vzz is the tensor's principal value of largest size. A coupling is the size of eQVzz/h, for the isotope's tabulated quadrupole moment Q (Stone, IAEA, INDC(NDS)-0833, 2021). A site's number counts its element's sites in the structure's order.", "Spin–orbit coupling is left out, which can move the gradients at and beside Te. In our tests it moved some heavy elements' by next to nothing, and Bi's in Bi₂Se₃ by over half.", "The gradients are those of the magnetic state, whose order, uneven filling of the orbitals or slight distortion can give a site a gradient or an asymmetry that the structure's symmetry forbids. Where it makes a site's atoms differ, the largest is given. An NQR line leaves out the hyperfine field of that order, which would split it.", "The remaining notes are on the crystal's structure and ground state.", "r²SCAN+rVV10 can give a metal moments that are too large, or that the real one lacks, and can choose the wrong order."], "caution": "Some of these results are doubtful; see the notes after them.", "structure": {"cell": {"a": 11.057}, "sites": [["V", "16e", 0.3916, 0.3916, 0.3916], ["Si", "4a", 0, 0, 0], ["Te", "16e", 0.1356, 0.1356, 0.1356], ["Te", "16e", 0.6307, 0.6307, 0.6307]], "relaxed_in": "r²SCAN+rVV10", "starting_structure": "a calculated one, made by putting other elements into a structure from the Materials Project or the Crystallography Open Database and relaxing it with the learned potential PET-OMat"}, "values": {"sites": {"V": {"Vzz_1e21_V_per_m2": 0.95, "asymmetry": 0.0, "Vzz_axis": "along ⟨111⟩", "isotope": "51V", "quadrupole_coupling_size_MHz": 1.19, "highest_NQR_line_MHz": 0.256}, "Si": {"Vzz_1e21_V_per_m2": 0.0}, "Te1": {"Vzz_1e21_V_per_m2": 43.7, "asymmetry": 0.0}, "Te2": {"Vzz_1e21_V_per_m2": -10.3, "asymmetry": 0.0}}}, "ground_state": {"method": "r²SCAN+rVV10", "program": "dft", "energy_above_hull_meV_per_atom": 71, "magnetic_order": "ferromagnetic"}, "notes_on_the_results": {"notes": ["Among the atoms of V, Vzz lies along 4 different directions.", "By Löwdin's projections, V's d orbitals hold 3.86 electrons, and dxy + dx²−y² − (dxz + dyz)/2 − dz² is +0.01, with z along the axis of Vzz. These counts move charge from anions to cations, so they compare only between sites with like neighbours, and to about 0.03 electron. A positive imbalance makes Vzz more positive, but uneven p orbitals, which aren't counted, often outweigh it.", "At Te1 and Te2, a coarser mesh of k-points may change the gradient by up to a quarter, or by 0.04 × 10²¹ V/m² where it is small."]}, "run_times": {"this_property": ["r²SCAN+rVV10 single point with electric field gradients, 2 runs (13 atoms, spin-polarised): 28 s (8×8×8 k-mesh) and 32 s (7×7×7 k-mesh) on 16 vCPUs (AMD EPYC).", "r²SCAN+rVV10 single point (13 atoms, 8×8×8 k-mesh, spin-polarised): 45 s on 16 vCPUs (AMD EPYC).", "Together these used 28 vCPU-minutes."]}}